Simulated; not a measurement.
{"formula": "BaSn2Bi", "space_group": "Cmcm", "property": "Mössbauer parameters", "of": {"nucleus": "119Sn"}, "method": {"name": "r²SCAN+rVV10", "program": "dft", "known_error": "In our tests its isomer shifts missed 27 measured ones by 0.12 mm/s on average, and its splittings were typically a quarter off, and too large for tin(II)."}, "notes": ["The parameters are for atoms at rest. Velocities are for the γ ray of 23.87 keV. The splitting has the sign of eQVzz, for the excited level's tabulated quadrupole moment Q of −132 mb (Stone, IAEA, INDC(NDS)-0833, 2021).", "The isomer shift is against CaSnO₃ or SnO₂, from the density at the nucleus by a straight line that is fitted to the measured shifts of 27 sites. How well it ranks similar crystals hasn't been tested.", "Spin–orbit coupling is left out, which can move the gradients at and beside Sn and Bi. In our tests it moved some heavy elements' by next to nothing, and Bi's in Bi₂Se₃ by over half."], "values": {"sites": {"Sn": {"isomer_shift_mm_per_s": 2.43, "quadrupole_splitting_mm_per_s": -0.58, "Vzz_1e21_V_per_m2": 6.73, "asymmetry": 0.5, "Vzz_axis": "along a"}}}, "structure": {"cell": {"a": 5.425, "b": 13.043, "c": 7.77}, "sites": [["Ba", "4c", 0, 0.1283, 0.25], ["Sn", "8f", 0, 0.3956, 0.0593], ["Bi", "4c", 0, 0.8453, 0.25]], "relaxed_in": "r²SCAN+rVV10", "starting_structure": "a calculated one from the Alexandria database"}, "ground_state": {"method": "r²SCAN+rVV10", "program": "dft", "energy_above_hull_meV_per_atom": 62, "magnetic_order": "none"}, "notes_on_the_results": {"notes": ["By Löwdin's projections, Sn's valence shell holds 1.51 s and 2.60 p electrons, of which the p orbital along the axis of Vzz holds 0.83 electrons, and the two across it 0.89 each on average. These counts move charge from anions to cations, so they compare only between sites with like neighbours, and to about 0.03 electron. In our tests an imbalance of under 0.2 electron followed the gradient poorly. In a few test crystals an s electron was worth about +3.6 mm/s of shift, and a p electron −0.4.", "The remaining notes are on the crystal's structure and ground state.", "Another structure of this formula, one from the Materials Project in space group Cm, lies 28 meV per atom below the crystal."]}, "run_times": {"this_property": ["r²SCAN+rVV10 single point with electric field gradients, 2 runs (8 atoms): 9 s (756 k-points) and 16 s (1,536 k-points) on 16 vCPUs (AMD EPYC).", "r²SCAN+rVV10 single point (8 atoms, 320 k-points): 7 s on 16 vCPUs (AMD EPYC).", "Together these used 8.5 vCPU-minutes."]}}